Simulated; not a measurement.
{"formula": "Mn2Se3S", "space_group": "Pm", "property": "electric field gradients and quadrupole couplings", "method": {"name": "r²SCAN+rVV10", "program": "dft", "known_error": "In our tests on 74 crystals, none a known magnet or with a U, 83 quadrupole couplings lay typically 10% from the measured ones, but small ones can be far off, and in four salts with nearly degenerate d orbitals Fe's Mössbauer splittings were mostly 1.6 to 3 times too large."}, "notes": ["The gradients are for atoms at rest. Vzz is the tensor's principal value of largest size. A coupling is the size of eQVzz/h, for the isotope's tabulated quadrupole moment Q (Stone, IAEA, INDC(NDS)-0833, 2021). A site's number counts its element's sites in the structure's order.", "The gradients are those of the magnetic state, whose order, uneven filling of the orbitals or slight distortion can give a site a gradient or an asymmetry that the structure's symmetry forbids. Where it makes a site's atoms differ, the largest is given. An NQR line leaves out the hyperfine field of that order, which would split it.", "The remaining notes are on the crystal's structure and ground state.", "Without a U, r²SCAN+rVV10 can turn an insulating sulfide or selenide with moments into a metal, as r²SCAN did GaV₄S₈ in our tests, though most such metals had no gap in HSE06 either.", "r²SCAN+rVV10 can give a metal moments that are too large, or that the real one lacks, and can choose the wrong order.", "r²SCAN's large moments on Mn made several metals' volumes over 5% too large in our tests."], "caution": "Some of these results are doubtful; see the notes after them.", "structure": {"cell": {"a": 6.096, "b": 3.516, "c": 5.659, "beta": 89.89}, "sites": [["Mn", "1a", 0, 0, 0], ["Mn", "1b", 0.4875, 0.5, 0.0035], ["Se", "1a", 0.3278, 0, 0.2588], ["Se", "1a", 0.6595, 0, 0.7569], ["Se", "1b", 0.8257, 0.5, 0.2458], ["S", "1b", 0.1624, 0.5, 0.7825]], "relaxed_in": "r²SCAN+rVV10", "starting_structure": "a calculated one from the Open Quantum Materials Database"}, "values": {"sites": {"Mn1": {"Vzz_1e21_V_per_m2": -0.57, "asymmetry": 0.93, "Vzz_axis": "along b", "isotope": "55Mn", "quadrupole_coupling_size_MHz": 4.58, "highest_NQR_line_MHz": 1.22}, "Mn2": {"Vzz_1e21_V_per_m2": -0.48, "asymmetry": 0.31, "Vzz_axis": "at 16° to its shortest bond (to S)", "isotope": "55Mn", "quadrupole_coupling_size_MHz": 3.87, "highest_NQR_line_MHz": 1.14}, "Se1": {"Vzz_1e21_V_per_m2": 1.04, "asymmetry": 0.34}, "Se2": {"Vzz_1e21_V_per_m2": 1.61, "asymmetry": 0.81}, "Se3": {"Vzz_1e21_V_per_m2": -1.75, "asymmetry": 0.11}, "S": {"Vzz_1e21_V_per_m2": -0.9, "asymmetry": 0.33, "isotope": "33S", "quadrupole_coupling_size_MHz": 1.51, "highest_NQR_line_MHz": 0.766}}}, "ground_state": {"method": "r²SCAN+rVV10", "program": "dft", "energy_above_hull_meV_per_atom": 4, "magnetic_order": "ferromagnetic"}, "notes_on_the_results": {"notes": ["By Löwdin's projections, Mn1's d orbitals hold 5.42 electrons, and dxy + dx²−y² − (dxz + dyz)/2 − dz² is 0.00, with z along the axis of Vzz; Mn2's d orbitals hold 5.43 electrons, and dxy + dx²−y² − (dxz + dyz)/2 − dz² is +0.02, with z along the axis of Vzz. These counts move charge from anions to cations, so they compare only between sites with like neighbours, and to about 0.03 electron. A positive imbalance makes Vzz more positive, but uneven p orbitals, which aren't counted, often outweigh it.", "At Se1, Se2, Se3 and S, a coarser mesh of k-points may change the gradient by up to a quarter, or by 0.04 × 10²¹ V/m² where it is small.", "Where the asymmetry is near 1, Vzz's sign and axis say little."]}, "run_times": {"this_property": ["r²SCAN+rVV10 single point with electric field gradients, 2 runs (6 atoms, spin-polarised): 1.7 min (1,456 k-points) and 4.0 min (3,300 k-points) on 16 vCPUs (AMD EPYC).", "r²SCAN+rVV10 single point (6 atoms, 672 k-points, spin-polarised): 67 s on 16 vCPUs (AMD EPYC).", "Together these used 1.8 vCPU-hours."]}}